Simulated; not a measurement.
{"material": "Fd-3m ScNi₂(100) on Pnnm CuSe₂(010)", "family": "joints between two conductors", "design": {"substrate": "CuSe2", "film": "ScNi2", "fit": 1}, "method": "One abrupt interface between two stoichiometric slabs in vacuum, at 0 K, with the film strained to the substrate. Each crystal was relaxed beforehand in r²SCAN+rVV10 in VASP. The learned potential PET-MAD ranked its faces and endings, and with D3 chose the arrangement, and but for a ferromagnet set the film's thinning and inner displacements and each slab's far face, which DFT holds as they are. r²SCAN+rVV10 in our DFT code (PAW, 480 eV, dipole correction) relaxed up to 6 Å on each side of the interface, and the same atoms of each slab alone, for up to three pairs of endings. The values are those of the pair with the highest work of separation less what its two cuts cost in the potential.", "check_against_measurements": {"summary": "The works were compared with published values for 30 pairs. The 6 pairs of solid elements, whose values rest on estimated surface energies, were 0.27 J/m² off (root mean square), but the 24 of a metal on a carbide, nitride or boride, mostly measured as liquid drops and then raised by 28% (the median by which the solid metals' calculated surface energies exceed their liquids' measured surface tensions), were 1.3 J/m² too high on average, and their differences hardly beat predicting none (1.15 against 1.26 J/m²). The work functions of 41 faces, nearly all of elements, were 0.31 eV off, and 0.11 eV too low on average. Works between other compounds, and the distance, are unchecked. About a fifth of the library was added after this comparison: most of its magnets, ordered alloys and semimetals, every crystal of over 24 atoms, and those with Pr, Nd or a noble gas.", "properties": {"work of separation": {"bar": "missed, with an error in a change of 1.18 J/m², against a bar of 0.45 and 1.44 for predicting no change", "least_change_taken_as_resolved": "1.45 J/m²"}, "contact potential": {"bar": "missed, with an error in a change of 0.41 eV, against a bar of 0.30 and 0.82 for predicting no change", "least_change_taken_as_resolved": "0.45 eV"}}}, "warnings": ["Nothing tests whether the two crystals would react, or whether this interface could be grown. Other faces, endings or oxygen contents can give very different values."], "caution": "Some of these results are doubtful; see the notes after them.", "substrate": {"formula": "CuSe2", "space_group": "Pnnm", "lattice_lengths_A": [5.006, 6.195, 3.737], "face": "(010)", "cells_in_the_ending": 1, "outer_planes_before_relaxing": "Se, Cu at 0.7 Å, Se at 1.4 Å", "bare_work_function_eV": 5.21}, "film": {"formula": "ScNi2", "space_group": "Fd-3m", "lattice_lengths_A": [6.838, 6.838, 6.838], "face": "(100)", "cells_in_the_ending": 1, "outer_planes_before_relaxing": "Sc, Ni₂ at 0.9 Å, Sc at 1.7 Å, Ni₂ at 2.6 Å", "bare_work_function_eV": 3.37}, "fit": "3 cells of ScNi₂(100) on 4 of CuSe₂(010), with [011] along [100], in 74.8 Å² and 111 atoms; the film is strained by +3.5% and +3.1% in the plane and −3.3% along its normal", "values": {"work_of_separation_J_per_m2": 3.81, "shortest_distance_across_A": 2.28, "contact_potential_eV": -1.84}, "standard_errors": {"work_of_separation_J_per_m2": 0.07, "contact_potential_eV": 0.26, "shortest_distance_across_A": 0.02}, "definitions": {"work_of_separation_J_per_m2": "The energy to part the interface into two relaxed slabs, with the film still strained.", "shortest_distance_across_A": "The shortest distance between an atom of the substrate and one of the film.", "contact_potential_eV": "The film's work function less the substrate's, on the bare faces that join.", "standard_errors": "Rough allowances for tied endings, a field in a slab or charge in r²SCAN's bands. They aren't statistical, and leave out the method's own error."}, "search": ["the learned potential PET-MAD, with D3's dispersion, relaxed 32 placings of 3 pairs of endings, and has a work of separation of 4.07 J/m² for this one", "CuSe₂ ends, before relaxing and in one cell of its face, in Se, Cu at 0.7 Å, Se at 1.4 Å", "ScNi₂ ends, before relaxing and in one cell of its face, in Sc, Ni₂ at 0.9 Å, Sc at 1.7 Å, Ni₂ at 2.6 Å"], "other_endings": ["in the same DFT with ScNi₂ ending in Ni, Sc at 0.9 Å, Ni₂ at 1.7 Å, Sc at 2.6 Å, which ranks 0.05 J/m² behind: contact potential −1.31 eV and work of separation 3.94 J/m²", "in the same DFT with ScNi₂ ending in Ni₂, Sc at 0.9 Å, Ni₂ at 1.7 Å, Sc at 2.6 Å, which ranks 0.86 J/m² behind: contact potential −0.92 eV and work of separation 2.94 J/m²", "another pair of endings ties with the first, in this ranking or in the potential's alone, so its values could have come first"], "bonding": "shortest distance across 2.28 Å (Ni–Se, the film's atom first); contacts within 1.17 times their covalent radii and 0.7 Å of both atoms' shortest: Ni–Se 10.7 per nm² at 2.28–2.50 Å, Sc–Se 20.0 per nm² at 2.54–2.95 Å, Sc–Cu 2.7 per nm² at 2.67 Å", "structure": {"cell_A": [[0.0, 5.006, 0.0], [-14.949, 0.0, 0.0], [0.0, 0.0, 36.0]], "symbols": "Se Cu Se Se Cu Se Se Cu Se Se Cu Se Se Cu Se Se Cu Se Se Cu Se Se Cu Se Se Cu Se Se Cu Se Se Cu Se Se Cu Se Se Cu Se Se Cu Se Se Cu Se Se Cu Se Ni Ni Sc Ni Ni Sc Ni Ni Sc Ni Ni Sc Ni Ni Sc Ni Ni Sc Ni Ni Sc Ni Ni Sc Ni Ni Sc Ni Ni Sc Ni Ni Sc Ni Ni Sc Ni Ni Sc Ni Ni Sc Ni Ni Sc Ni Ni Sc Ni Ni Sc Ni Ni Sc Ni Ni Sc Ni Ni Sc Ni Ni Sc", "substrate_atoms": 48, "positions_from_the_learned_potential_A": [[-11.22, 3.91, 6.5], [-9.35, 2.55, 7.41], [-11.22, 0.89, 7.77], [-9.35, 3.47, 9.69], [-11.22, 0.02, 10.33], [-9.35, 1.56, 11.06], [-11.2, 4.11, 12.74], [-9.34, 2.59, 13.49], [-11.21, 1.04, 14.08], [-9.35, 3.4, 16.05], [-11.34, 4.99, 16.11], [-11.29, 0.49, 18.55], [-7.48, 3.91, 6.5], [-5.61, 2.55, 7.41], [-7.48, 0.89, 7.77], [-5.61, 3.47, 9.69], [-7.48, 0.02, 10.33], [-5.61, 1.56, 11.06], [-7.48, 4.11, 12.74], [-5.59, 2.52, 13.51], [-7.48, 1.04, 14.08], [-5.67, 3.22, 15.97], [-7.36, 4.97, 16.1], [-7.33, 0.48, 18.54], [-3.75, 3.91, 6.5], [-1.88, 2.55, 7.41], [-3.74, 0.89, 7.77], [-1.87, 3.47, 9.69], [-3.74, 0.02, 10.33], [-1.87, 1.56, 11.06], [-3.73, 4.02, 12.75], [-1.87, 2.42, 13.53], [-3.73, 0.86, 14.19], [-1.88, 3.06, 16.02], [-3.71, 4.55, 16.15], [-3.86, 0.43, 18.34], [-0.01, 3.91, 6.5], [-13.09, 2.55, 7.41], [-0.01, 0.89, 7.77], [-13.09, 3.47, 9.69], [-0.01, 0.02, 10.33], [-13.08, 1.56, 11.06], [-0.01, 4.02, 12.75], [-13.1, 2.52, 13.51], [-0.01, 0.86, 14.19], [-13.03, 3.24, 15.96], [-0.05, 4.54, 16.15], [-14.75, 0.42, 18.34], [-13.11, 1.58, 29.5], [-0.5, 1.58, 29.49], [-14.28, 4.08, 28.94], [-1.83, 0.33, 28.01], [-1.83, 2.83, 28.01], [-14.28, 1.58, 27.23], [-0.57, 4.08, 26.42], [-13.05, 4.08, 26.41], [-1.83, 1.58, 25.59], [-14.29, 2.83, 24.76], [-14.29, 0.33, 24.76], [-1.83, 4.06, 23.92], [-13.07, 1.58, 23.13], [-0.58, 1.58, 23.11], [-14.29, 4.16, 22.27], [-1.83, 0.23, 21.58], [-1.83, 2.7, 21.44], [-14.12, 1.78, 20.49], [-0.6, 4.03, 19.95], [-13.07, 4.26, 19.81], [-1.83, 2.21, 18.46], [-8.13, 1.58, 29.5], [-10.46, 1.58, 29.49], [-9.29, 4.08, 28.94], [-11.79, 0.33, 28.01], [-11.79, 2.83, 28.01], [-9.3, 1.58, 27.23], [-10.53, 4.08, 26.42], [-8.07, 4.08, 26.41], [-11.79, 1.58, 25.59], [-9.3, 2.83, 24.76], [-9.3, 0.33, 24.76], [-11.82, 4.08, 23.92], [-8.06, 1.58, 23.11], [-10.55, 1.58, 23.11], [-9.3, 4.01, 22.34], [-11.79, 0.28, 21.57], [-11.86, 2.83, 21.51], [-9.3, 1.5, 20.41], [-10.48, 3.94, 20.04], [-8.12, 3.94, 20.05], [-11.27, 2.91, 17.76], [-3.14, 1.58, 29.5], [-5.48, 1.58, 29.49], [-4.31, 4.08, 28.94], [-6.81, 0.33, 28.01], [-6.81, 2.83, 28.01], [-4.32, 1.58, 27.23], [-5.55, 4.08, 26.42], [-3.08, 4.08, 26.41], [-6.81, 1.58, 25.59], [-4.32, 2.83, 24.76], [-4.32, 0.33, 24.76], [-6.78, 4.08, 23.93], [-3.09, 1.58, 23.11], [-5.54, 1.58, 23.13], [-4.31, 4.16, 22.27], [-6.81, 0.28, 21.58], [-6.74, 2.83, 21.53], [-4.48, 1.78, 20.5], [-5.54, 4.27, 19.81], [-3.06, 4.03, 19.95], [-7.46, 2.9, 17.75]], "relaxed_positions_A": [[-11.22, 3.91, 6.5], [-9.35, 2.55, 7.41], [-11.22, 0.89, 7.77], [-9.35, 3.47, 9.69], [-11.22, 0.02, 10.33], [-9.35, 1.56, 11.06], [-11.2, 4.12, 12.74], [-9.34, 2.61, 13.43], [-11.2, 1.05, 14.09], [-9.34, 3.37, 16.04], [-11.32, 4.99, 16.12], [-11.3, 0.44, 18.57], [-7.48, 3.91, 6.5], [-5.61, 2.55, 7.41], [-7.48, 0.89, 7.77], [-5.61, 3.47, 9.69], [-7.48, 0.02, 10.33], [-5.61, 1.56, 11.06], [-7.49, 4.12, 12.74], [-5.59, 2.53, 13.5], [-7.49, 1.05, 14.09], [-5.66, 3.22, 15.97], [-7.36, 4.98, 16.12], [-7.33, 0.44, 18.56], [-3.75, 3.91, 6.5], [-1.88, 2.55, 7.41], [-3.74, 0.89, 7.77], [-1.87, 3.47, 9.69], [-3.74, 0.02, 10.33], [-1.87, 1.56, 11.06], [-3.72, 4.01, 12.77], [-1.87, 2.42, 13.51], [-3.73, 0.87, 14.19], [-1.87, 3.05, 16.06], [-3.7, 4.55, 16.17], [-3.87, 0.41, 18.36], [-0.01, 3.91, 6.5], [-13.09, 2.55, 7.41], [-0.01, 0.89, 7.77], [-13.09, 3.47, 9.69], [-0.01, 0.02, 10.33], [-13.08, 1.56, 11.06], [-0.01, 4.02, 12.77], [-13.1, 2.53, 13.5], [-0.01, 0.87, 14.2], [-13.01, 3.23, 15.97], [-0.04, 4.55, 16.17], [-14.77, 0.41, 18.36], [-13.11, 1.57, 29.54], [-0.5, 1.56, 29.53], [-14.28, 4.07, 28.97], [-1.83, 0.32, 28.05], [-1.83, 2.82, 28.05], [-14.29, 1.57, 27.27], [-0.57, 4.07, 26.45], [-13.05, 4.07, 26.45], [-1.83, 1.57, 25.63], [-14.29, 2.82, 24.8], [-14.29, 0.31, 24.8], [-1.83, 4.06, 23.96], [-13.06, 1.57, 23.17], [-0.58, 1.58, 23.14], [-14.29, 4.14, 22.3], [-1.83, 0.2, 21.62], [-1.84, 2.68, 21.47], [-14.1, 1.74, 20.54], [-0.58, 4.02, 19.99], [-13.07, 4.26, 19.8], [-1.84, 2.17, 18.48], [-8.13, 1.57, 29.54], [-10.47, 1.56, 29.53], [-9.3, 4.07, 28.97], [-11.8, 0.32, 28.05], [-11.8, 2.82, 28.05], [-9.3, 1.57, 27.27], [-10.54, 4.07, 26.45], [-8.07, 4.07, 26.45], [-11.79, 1.57, 25.63], [-9.31, 2.82, 24.8], [-9.31, 0.31, 24.8], [-11.82, 4.08, 23.97], [-8.05, 1.57, 23.14], [-10.56, 1.57, 23.14], [-9.31, 4.0, 22.38], [-11.8, 0.26, 21.59], [-11.87, 2.82, 21.55], [-9.31, 1.49, 20.48], [-10.48, 3.9, 20.07], [-8.13, 3.9, 20.08], [-11.23, 2.86, 17.74], [-3.15, 1.57, 29.54], [-5.48, 1.56, 29.53], [-4.31, 4.07, 28.97], [-6.81, 0.32, 28.05], [-6.81, 2.82, 28.05], [-4.32, 1.57, 27.27], [-5.55, 4.07, 26.45], [-3.09, 4.07, 26.45], [-6.81, 1.57, 25.63], [-4.32, 2.82, 24.8], [-4.32, 0.31, 24.8], [-6.79, 4.08, 23.97], [-3.09, 1.58, 23.14], [-5.55, 1.57, 23.17], [-4.32, 4.14, 22.3], [-6.81, 0.26, 21.59], [-6.75, 2.82, 21.56], [-4.52, 1.74, 20.55], [-5.55, 4.26, 19.79], [-3.09, 4.02, 19.99], [-7.45, 2.86, 17.74]], "largest_force_eV_per_A": 0.016}, "notes_on_the_results": {"known_limit": "The crystals have begun to react or mix, which the values include, where atoms have lost at least half of their shortest bonds to their own crystal and are bonded to the other: 3 Se of CuSe₂ (from Cu to Ni), 1 Se of CuSe₂ (from Se to Ni) and 2 Sc of ScNi₂ (from Ni to Se). Where a line on other endings gives only their values, their warnings weren't printed. Such an ending may have a field, charge in its bands, next to no gap or rearranged atoms, as about half of those in a test of junctions did.", "warnings": ["The interface has rearranged, moving an atom of Se in CuSe₂ by 2.6 Å and an atom of Sc in ScNi₂ by 1.9 Å. The work includes that, and another search could end elsewhere."]}, "run_times": ["structure search with the learned potential PET-MAD and D3 (111 atoms): 280 s on 16 vCPUs (AMD EPYC).", "r²SCAN+rVV10 relaxation of a slab in our DFT code, 7 runs (48 to 111 atoms): 69 to 543 s each on 16 vCPUs (AMD EPYC, Intel Xeon).", "r²SCAN+rVV10 single point of a slab in our DFT code, 7 runs (48 to 111 atoms): 34 to 256 s each on 16 vCPUs (AMD EPYC, Intel Xeon)."]}